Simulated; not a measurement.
{"formula": "La6CrGe2S14", "space_group": "P1", "property": "Bader charges", "method": {"name": "r²SCAN, with Bader's analysis of the density", "program": "our DFT code", "known_error": "In our tests on over 100 crystals, our DFT code's and VASP's mean charges of an element differed by 0.01 e in the median, and by about 0.3 e at most, in perchlorates, where our DFT code's match a calculation with all the electrons."}, "notes": ["Sites are numbered by element in the order of the structure's list, and are given only where an element's atoms differ by 0.05 e or more.", "A Bader charge is not an oxidation state: in a salt it's usually smaller, and in an alloy it also counts how the atoms share the space.", "Our own script averages the atoms' charges, and gives any maximum of the density on a bond between two like atoms of a non-metal or metalloid to those atoms.", "The remaining notes are on the crystal's structure and ground state.", "r²SCAN can choose the wrong magnetic order, or give one to a crystal that really has none."], "caution": "The crystal's structure or ground state is in some doubt; see the notes after the results.", "structure": {"cell": {"a": 5.85, "b": 10.272, "c": 10.402, "alpha": 119.22, "beta": 90.44, "gamma": 90.03}, "sites": [["La", "1a", 0, 0, 0], ["La", "1a", 0.0014, 0.4138, 0.512], ["La", "1a", 0.0048, 0.8901, 0.409], ["La", "1a", 0.4951, 0.123, 0.7645], ["La", "1a", 0.4971, 0.6466, 0.8694], ["La", "1a", 0.5004, 0.5331, 0.2759], ["Cr", "1a", 0.7343, 0.7674, 0.6369], ["Ge", "1a", 0.0792, 0.4373, 0.9708], ["Ge", "1a", 0.587, 0.0988, 0.3058], ["S", "1a", 0.2143, 0.1021, 0.3088], ["S", "1a", 0.2259, 0.3582, 0.7474], ["S", "1a", 0.2292, 0.2863, 0.0451], ["S", "1a", 0.2288, 0.6631, 0.1139], ["S", "1a", 0.4853, 0.937, 0.8973], ["S", "1a", 0.5051, 0.8471, 0.4843], ["S", "1a", 0.5072, 0.5332, 0.5561], ["S", "1a", 0.707, 0.4335, 0.968], ["S", "1a", 0.7331, 0.8731, 0.1637], ["S", "1a", 0.7343, 0.2473, 0.2279], ["S", "1a", 0.7352, 0.1791, 0.5296], ["S", "1a", 0.963, 0.0017, 0.7235], ["S", "1a", 0.9635, 0.6853, 0.7889], ["S", "1a", 0.9833, 0.6, 0.3789]], "relaxed_in": "r²SCAN", "starting_structure": "a calculated one from the Materials Project"}, "values": {"mean_charges_e": {"La": 1.95, "Cr": 1.19, "Ge": 1.44, "S": -1.13}, "charges_of_unlike_sites_e": {"S1": -1.06, "S2": -1.04, "S3": -1.03, "S4": -1.03, "S5": -1.26, "S6": -1.25, "S7": -1.25, "S8": -1.04, "S9": -1.03, "S10": -1.03, "S11": -1.03, "S12": -1.24, "S13": -1.24, "S14": -1.25}, "mean_basin_volumes_Å3": {"La": 20.8, "Cr": 11.7, "Ge": 12.1, "S": 27.5}}, "ground_state": {"method": "r²SCAN", "program": "our DFT code", "energy_above_hull_meV_per_atom": 0, "magnetic_order": "antiferromagnetic"}, "notes_on_the_results": {"notes": ["The remaining notes are on the crystal's structure and ground state.", "The crystal's relaxation began in space group P3 with 23 atoms in the primitive cell, and didn't keep that symmetry.", "Without a U, the gap in r²SCAN of a compound with moments on an open d shell can be several times too narrow."]}, "run_times": {"this_property": ["Our DFT code, r²SCAN single point with Bader charges (46 atoms, 48 k-points, spin-polarised): 4.0 min on 16 vCPUs (AMD EPYC)."]}}